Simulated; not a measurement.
{"formula": "Co2NbTe3", "space_group": "P2_1/m", "property": "Bader charges", "method": {"name": "r²SCAN+rVV10, with Bader's analysis of the density", "program": "our DFT code", "known_error": "In our tests on over 100 crystals, our DFT code's and VASP's mean charges of an element differed by 0.01 e in the median, and by about 0.3 e at most, in perchlorates, where our DFT code's match a calculation with all the electrons."}, "notes": ["Sites are numbered by element in the order of the structure's list, and are given only where an element's atoms differ by 0.05 e or more.", "A Bader charge is not an oxidation state: in a salt it's usually smaller, and in an alloy it also counts how the atoms share the space.", "Our own script averages the atoms' charges, and gives any maximum of the density on a bond between two like atoms of a non-metal or metalloid to those atoms.", "Electrons between the atoms, as in an electride, count as an atom's unless the density has a maximum there.", "The values leave out spin–orbit coupling.", "The remaining notes are on the crystal's structure and ground state.", "r²SCAN+rVV10 can give a metal moments that are too large, or that the real one lacks, and can choose the wrong order.", "r²SCAN puts the magnetic metals Cr, Fe and Co too low in energy beside many of their compounds, so this crystal's energy above the hull may be too high."], "caution": "The crystal's structure or ground state is in some doubt; see the notes after the results.", "values": {"mean_charges_e": {"Co": -0.01, "Nb": 1.24, "Te": -0.41}, "charges_of_unlike_sites_e": {"Co1": -0.16, "Co2": 0.14, "Te1": -0.41, "Te2": -0.35, "Te3": -0.45}, "mean_basin_volumes_Å3": {"Co": 12.9, "Nb": 14.5, "Te": 32.6}}, "structure": {"cell": {"a": 7.565, "b": 3.751, "c": 10.252, "beta": 108.47}, "sites": [["Co", "2e", 0.0297, 0.25, 0.4285], ["Co", "2e", 0.587, 0.25, 0.0819], ["Nb", "2e", 0.2043, 0.25, 0.6988], ["Te", "2e", 0.5806, 0.25, 0.8301], ["Te", "2e", 0.7311, 0.25, 0.5016], ["Te", "2e", 0.9468, 0.25, 0.1653]], "relaxed_in": "r²SCAN+rVV10", "starting_structure": "a calculated one from the Alexandria database"}, "ground_state": {"method": "r²SCAN+rVV10", "program": "our DFT code", "energy_above_hull_meV_per_atom": 62, "magnetic_order": "antiferromagnetic", "kind_of_order_is_decided_in_this_method": false}, "notes_on_the_results": {"notes": ["The remaining notes are on the crystal's structure and ground state.", "The magnetic order is undecided, since the lowest states are too close to rank with confidence."]}, "run_times": {"this_property": ["Our DFT code, r²SCAN+rVV10 single point with Bader charges (24 atoms, 168 k-points, spin-polarised): 2.8 min on 16 vCPUs (AMD EPYC)."]}}